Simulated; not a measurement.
{"formula": "SrCaPtGa", "space_group": "Amm2", "property": "electric field gradients and quadrupole couplings", "method": {"name": "r²SCAN", "program": "dft", "known_error": "These runs use's own PAW data, which differ from the ground state's."}, "notes": ["The gradients are for atoms at rest. Vzz is the tensor's principal value of largest size. A coupling is the size of eQVzz/h, for the isotope's tabulated quadrupole moment Q (Stone, IAEA, INDC(NDS)-0833, 2021).", "Spin–orbit coupling is left out, which can move the gradients at and beside Pt. In our tests it moved some heavy elements' by next to nothing, and Bi's in Bi₂Se₃ by over half.", "We haven't compared a gradient at Pt with measurement, so the known error doesn't cover it."], "caution": "Some of these results are doubtful; see the notes after them.", "values": {"sites": {"Sr": {"Vzz_1e21_V_per_m2": -4.12, "asymmetry": 0.45, "isotope": "87Sr", "quadrupole_coupling_size_MHz": 30.4, "highest_NQR_line_MHz": 4.99}, "Ca": {"Vzz_1e21_V_per_m2": -1.22, "asymmetry": 0.06, "isotope": "43Ca", "quadrupole_coupling_size_MHz": 1.21, "highest_NQR_line_MHz": 0.258}, "Pt": {"Vzz_1e21_V_per_m2": 23.0, "asymmetry": 0.67, "Vzz_axis": "along b"}, "Ga": {"Vzz_1e21_V_per_m2": 7.08, "asymmetry": 0.49, "isotope": "69Ga", "quadrupole_coupling_size_MHz": 29.3, "highest_NQR_line_MHz": 15.2}}}, "structure": {"cell": {"a": 4.365, "b": 4.43, "c": 11.191}, "sites": [["Sr", "2a", 0, 0, 0], ["Ca", "2b", 0.5, 0, 0.284], ["Pt", "2b", 0.5, 0, 0.5965], ["Ga", "2a", 0, 0, 0.7061]], "relaxed_in": "r²SCAN", "starting_structure": "a calculated one from the Alexandria database"}, "ground_state": {"method": "r²SCAN", "program": "dft", "energy_above_hull_meV_per_atom": 52, "magnetic_order": "none"}, "notes_on_the_results": {"notes": ["By Löwdin's projections in the DFT code, Pt's d orbitals hold 9.13 electrons, and dxy + dx²−y² − (dxz + dyz)/2 − dz² is −0.09, with z along the axis of Vzz. These counts move charge from anions to cations, so they compare only between sites with like neighbours, and to about 0.03 electron. A positive imbalance makes Vzz more positive, but uneven p orbitals, which aren't counted, often outweigh it.", "The gradient at Pt is what is left of large parts that cancel.", "At Sr, Ca and Ga, a coarser mesh of k-points may change the gradient by up to a quarter, or by 0.04 × 10²¹ V/m² where it is small."]}, "run_times": {"this_property": ["r²SCAN single point with electric field gradients (4 atoms, 9,600 k-points): 5.9 min on 4 vCPUs (Intel Xeon).", "r²SCAN single point with electric field gradients on a coarser k-mesh as a check (4 atoms, 3,840 k-points): 97 s on 4 vCPUs (Intel Xeon).", "r²SCAN single point (4 atoms, 1,944 k-points): 50 s on 4 vCPUs (AMD EPYC).", "Together these used 33 vCPU-minutes."]}}